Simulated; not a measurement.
{"formula": "LaMnFeO5", "space_group": "Pbam", "property": "band gap and magnetic moments under pressure", "method": {"name": "r²SCAN+U (U = 1.7 eV on Mn and 2.5 eV on Fe), from cells of slightly less and more volume with the shape and atoms relaxed, at 0 K", "program": "dft", "known_error": "In our tests of r²SCAN on nine mostly stiff crystals without moments, the gap's dE/d ln V was on average 1.0 eV from the measured one and its dE/dP 7 meV per GPa, though a soft crystal's error per GPa can be many times that, and those tests say nothing of a magnet's slopes."}, "notes": ["The remaining notes are on the crystal's structure and ground state.", "In our tests on oxides, the gap in r²SCAN with a U missed measured ones by 0.5 eV on average, and was about as often too wide as too narrow.", "r²SCAN+U can choose the wrong magnetic order, or give one to a crystal that really has none."], "caution": "Some of these results are doubtful; see the notes after them.", "values": {"gap_slope_with_pressure_meV_per_GPa": 0.8, "gap_slope_with_log_volume_eV": -0.14, "least_direct_gap_slope_with_log_volume_eV": null, "log_moment_slope_with_log_volume": 0.32, "hydrostatic_bulk_modulus_GPa": 173}, "structure": {"cell": {"a": 7.67, "b": 8.749, "c": 5.745}, "sites": [["La", "4g", 0.1413, 0.3289, 0], ["Mn", "4e", 0, 0, 0.2548], ["Fe", "4h", 0.1132, 0.6426, 0.5], ["O", "4f", 0, 0.5, 0.2756], ["O", "4g", 0.1511, 0.0508, 0], ["O", "4h", 0.1519, 0.0623, 0.5], ["O", "8i", 0.0936, 0.7982, 0.2522]], "relaxed_in": "r²SCAN+U (U = 1.7 eV on Mn and 2.5 eV on Fe)", "starting_structure": "a guess, made by putting other elements into another crystal's structure, and relaxing or resizing it with learned potentials"}, "ground_state": {"method": "r²SCAN+U", "program": "dft", "energy_above_hull_meV_per_atom": 0, "band_gap_eV": 1.23, "magnetic_order": "ferrimagnetic"}, "notes_on_the_results": {"notes": ["With 2% less and more volume (steps of 0.02 in ln V), and the shape and atoms relaxed, in the same magnetic order, the pressure changes by +3.60 and −3.32 GPa, which is a bulk modulus of 173 GPa. Each 1% of volume changes a by 0.46%, b by 0.24% and c by 0.30%.", "The r²SCAN+U gap changes by +1 meV when squeezed and by −5 meV when stretched, so dE/d ln V is −0.14 eV and dE/dP is 0.8 meV per GPa. The two sides differ, so that slope is rough.", "The least direct gap changes by +17 meV when squeezed and by −77 meV when stretched. Those make no single slope. The squeezed side alone gives a dE/d ln V of −0.84 eV and the stretched side −3.83, and neither counts as a result.", "The integral of the spin density's size, which is 0.99 μB per atom, changes by −0.62% when squeezed and by +0.65% when stretched, so d ln m/d ln V is 0.32. The net moment doesn't change.", "A slope of under 1 eV in the volume is within the method's error, so even its sign is unsure."]}, "run_times": {"this_property": ["r²SCAN+U relaxation in a fixed cell, 6 runs (32 atoms, 120 k-points, spin-polarised): from 33 s (3 steps) to 83 s (5 steps) on 16 vCPUs (AMD EPYC), summing to 5.8 min.", "r²SCAN+U single point with band energies, 3 runs (32 atoms, 120 k-points, bands at 32 k-points, spin-polarised): 39 to 44 s each on 16 vCPUs, summing to 2.1 min.", "Together these used 2.1 vCPU-hours."]}}